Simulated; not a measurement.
{"formula": "CuNiCoS4", "space_group": "Imma", "property": "optical response and colour of a metal", "method": {"name": "r²SCAN", "program": "dft", "known_error": "In our tests on 21 metals, its reflectance near 633 nm missed the measured one by 4 percentage points in the median, but by 19 to 28 in copper, TiN and AuAl₂, and in an earlier test by 38 in VN."}, "notes": ["The spectrum is that of independent particles, without local fields or spin–orbit coupling. The free electrons' damping isn't calculated, but taken as 0.1 eV. The transitions between bands are smeared by 0.1 eV, and their lifetimes, which would smooth peaks and dips, are left out.", "A reflectance is a flat surface's at normal incidence, and the colour is that of its mirror reflection in daylight. They and ε are means over polarisations. The film is free-standing and has that mean ε, and the sunlight is AM1.5G. The sphere is far smaller than the wavelength, and a value for a range is a mean over photon energy. The dip is the lowest clear local minimum from 390 to 750 nm, and its place is only rough.", "The lowest plasmon is taken as the first energy at which ε₁ rises through zero with an ε₂ under 2, or under 5 if that zero is sharp. The strongest peak of energy loss can lie far higher. Over 8 eV ε₁ often grazes zero, so the plasmon can be many eV wide, and another zero could have counted. Its energy hasn't been tested against measurement."], "values": {"unscreened_plasma_energy_of_free_electrons_eV": 1.52, "least_unscreened_plasma_energy_over_polarisations_eV": 1.44, "polarisation_of_plasmon_and_onset": "none, as they are those of the mean ε", "lowest_plasmon_eV": 21.64, "interband_onset_eV": null, "reflectance_percent": {"450 nm": 48, "550 nm": 47, "633 nm": 44, "650 nm": 44}, "permittivity_at_633_nm": {"ε1": 8.7, "ε2": 15}, "dip_in_reflectance": {"wavelength_nm": 690, "reflectance_percent": 43}, "interband_ε2": {"0.5 eV": 12, "0.75 eV": 16, "1 eV": 18, "1.25 eV": 19, "1.5 eV": 19, "2 eV": 15, "3 eV": 11, "5 eV": 5.2}, "colour_CIELAB": {"L*": 74, "a*": -3, "b*": -1, "C*": 3}, "sunlight_absorbed_by_an_opaque_piece_percent": 53, "daylight_through_a_10_nm_film_percent": 26, "width_of_hyperbolic_range_eV": 0.0, "absorption_of_a_small_sphere_in_water_um2_per_um3": {"400 to 700 nm": 15, "700 to 1350 nm": 4.8}, "mean_interband_ε2_from_800_to_2500_nm": 18}, "structure": {"cell": {"a": 6.672, "b": 6.748, "c": 9.457}, "sites": [["Cu", "4e", 0, 0.25, 0.6277], ["Ni", "4a", 0, 0, 0], ["Co", "4c", 0.25, 0.25, 0.25], ["S", "8h", 0, 0.0269, 0.2396], ["S", "8i", 0.2273, 0.25, 0.0131]], "relaxed_in": "r²SCAN", "starting_structure": "a calculated one from the Materials Project"}, "ground_state": {"method": "r²SCAN", "program": "dft", "energy_above_hull_meV_per_atom": 0, "magnetic_order": "none"}, "notes_on_the_results": {"notes": ["The free electrons' plasma energy is 1.52 eV (1.6 along a, 1.5 along b and 1.4 along c). The mean ε₁ first rises through zero at 0.28 eV, but with an ε₂ of 21 that is too damped to count as a plasmon. The lowest zero that is sharp, or has little loss, is the plasmon at 21.64 eV. By axis, the lowest plasmons are: none under 8 eV (a zero at 0.25 eV is too damped) along a, 4.18 eV (a zero at 0.32 eV is too damped) along b and 4.26 eV (a zero at 0.26 eV is too damped) along c.", "Up to 8 eV, the mean ε₂ of the transitions between bands has local peaks of 21 at 1.4 eV and 18 at 2.3 eV. It is already over 1 at 0.3 eV, the lowest energy that is looked at, so no onset is given. A clear window, in which it stays under 1 just above the plasmon, is looked for only where the plasmon lies under 5 eV.", "At 633 nm, depending on the polarisation, it reflects 45% along a, 44% along b and 43% along c, a contrast of 2 points.", "Between 0.5 and 5 eV, a small sphere of it in water absorbs with its most prominent peak at 4.12 eV, where its cross-section for each volume is 68 μm² per μm³ and ε is −1.3 + 5.0i for the polarisation that absorbs most. The sphere's plasmon needs ε₁ near −3.5 and a small ε₂.", "From 2.47 eV to 3.38 eV, ε₁ is negative for one polarisation and positive for another, and that is the widest of several such stretches. But to count as hyperbolic it has to be larger in size than ε₂ in both, and no such range is 0.05 eV wide. Within that stretch it comes nearest at 2.89 eV, where ε is −1.8 + 12i along a, 2.1 + 12i along b and −2.4 + 14i along c."]}, "run_times": {"this_property": ["r²SCAN single point with independent-particle optics (14 atoms, 300 k-points, 150-point k-mesh for the optics, 164 bands, k·p interpolation between the k-points): 2.2 min on 4 vCPUs (AMD EPYC)."]}}